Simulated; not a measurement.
{"formula": "Ag2ZnGa3", "space_group": "C2/m", "property": "optical response and colour of a metal", "method": {"name": "r²SCAN", "program": "dft", "known_error": "In our tests on 21 metals, its reflectance near 633 nm missed the measured one by 4 percentage points in the median, but by 19 to 28 in copper, TiN and AuAl₂, and in an earlier test by 38 in VN."}, "notes": ["The spectrum is that of independent particles, without local fields or spin–orbit coupling. The free electrons' damping isn't calculated, but taken as 0.1 eV. The transitions between bands are smeared by 0.1 eV, and their lifetimes, which would smooth peaks and dips, are left out.", "A reflectance is a flat surface's at normal incidence, and the colour is that of its mirror reflection in daylight. They and ε are means over polarisations. The film is free-standing and has that mean ε, and the sunlight is AM1.5G. The sphere is far smaller than the wavelength, and a value for a range is a mean over photon energy.", "r²SCAN puts the filled d bands of Ag too high, so any transitions from them begin too low, in a true metal by some tenths of an eV.", "The lowest plasmon is taken as the first energy at which ε₁ rises through zero with an ε₂ under 2, or under 5 if that zero is sharp. The strongest peak of energy loss can lie far higher. Over 8 eV ε₁ often grazes zero, so the plasmon can be many eV wide, and another zero could have counted. Its energy hasn't been tested against measurement."], "values": {"unscreened_plasma_energy_of_free_electrons_eV": 7.89, "least_unscreened_plasma_energy_over_polarisations_eV": 6.62, "polarisation_of_plasmon_and_onset": "in the direction in which the crystal conducts best", "lowest_plasmon_eV": 12.05, "interband_onset_eV": null, "reflectance_percent": {"450 nm": 81, "550 nm": 82, "633 nm": 82, "650 nm": 82}, "permittivity_at_633_nm": {"ε1": -29, "ε2": 20}, "interband_ε2": {"0.5 eV": 161, "0.75 eV": 78, "1 eV": 46, "1.25 eV": 28, "1.5 eV": 24, "2 eV": 19, "3 eV": 9.1, "5 eV": 3.2}, "plasmonic_quality_−ε1/ε2_at_633_nm": 1.4, "colour_CIELAB": {"L*": 93, "a*": -1, "b*": 1, "C*": 1}, "sunlight_absorbed_by_an_opaque_piece_percent": 16, "daylight_through_a_10_nm_film_percent": 17, "width_of_hyperbolic_range_eV": 0.0, "absorption_of_a_small_sphere_in_water_um2_per_um3": {"400 to 700 nm": 6.8, "700 to 1350 nm": 2.0}, "mean_interband_ε2_from_800_to_2500_nm": 58}, "structure": {"cell": {"a": 5.212, "b": 8.938, "c": 8.799, "beta": 101.57}, "sites": [["Ag", "2a", 0, 0, 0], ["Ag", "2d", 0, 0.5, 0.5], ["Ag", "4g", 0, 0.3347, 0], ["Zn", "4h", 0, 0.1665, 0.5], ["Ga", "4i", 0.2445, 0, 0.7456], ["Ga", "8j", 0.2503, 0.1689, 0.2539]], "relaxed_in": "r²SCAN", "starting_structure": "a calculated one from the Alexandria database"}, "ground_state": {"method": "r²SCAN", "program": "dft", "energy_above_hull_meV_per_atom": 78, "magnetic_order": "none"}, "notes_on_the_results": {"notes": ["The free electrons' plasma energy is 7.89 eV (8.5 along b, 8.4 along a and 6.6 perpendicular to the ab plane). The plasmon is given for light polarised in the direction in which the crystal conducts best. With the transitions between bands, the lowest plasmon lies at 12.05 eV, where that polarisation's ε₁ rises through zero and ε₂, with the free electrons' part, is 0.90.", "For light polarised in the direction in which the crystal conducts best, the ε₂ of the transitions between bands is already over 1 at 0.3 eV, the lowest energy that is looked at, so no onset is given. A clear window, in which it stays under 1 just above the plasmon, is looked for only where the plasmon lies under 5 eV.", "At 633 nm, by axis, ε is −39 + 15i along a, −39 + 13i along b and −8.7 + 33i perpendicular to the ab plane. Depending on the polarisation, the reflectance runs from 66 to 90%, a contrast of 24 points.", "The absorption of a small sphere of it in water has no strong, clear peak between 0.5 and 5 eV, but rises to 142 μm² per μm³ by 5 eV. The sphere's plasmon needs ε₁ near −3.5 and a small ε₂.", "From 1.56 eV to 1.70 eV, ε₁ is negative for one polarisation and positive for another. But to count as hyperbolic it has to be larger in size than ε₂ in both, and no such range is 0.05 eV wide. Within that stretch it comes nearest at 1.64 eV, where ε is −52 + 22i along b and 1.6 + 30i perpendicular to the ab plane."]}, "run_times": {"this_property": ["r²SCAN single point with independent-particle optics (12 atoms, 300 k-points, 152 bands, k·p interpolation between the k-points): 64 s on 16 vCPUs (AMD EPYC)."]}}